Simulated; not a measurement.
{"film": "amorphous Ga₂O₃", "defect": "an oxygen vacancy", "method": "Plane-wave PAW DFT in VASP 6.6.1, with the potentials In_d, Ga_d_GW, Zn, O and H, at 450 eV, in a periodic amorphous cell of about 72 metal atoms, made self-consistent at the one k-point (¼, ¼, ¼). Each run begins with a rough one in PBEsol, which in a charged cell gives a BRMIX warning, as it starts from neutral atoms. Every run is a single point at a structure that r²SCAN relaxed in our DFT code, in a cell that a learned potential had quenched. A defect's structure is a minimum from a search about one site. It needn't be the lowest there, nor its charge the stable one. The cell has one defect for about 100 O, and a uniform background cancels any charge. Its O are matched to the perfect film's by the least movement, which also names any vacant site, and a distance from the defect is from the nearest of that site and its H. r²SCAN and LAK are meta-GGAs, and HSE06 is a screened hybrid. A shift is a core electron's binding energy, as XPS sees it, less its element's mean in the perfect cell. An initial-state shift has no hole, and is that of the depth of r²SCAN's 1s level, for the metals too. A shift with the hole comes from the cost in total energy of taking an electron from one atom's O 1s, In 3d, Ga 2p or Zn 2p shell and out of the cell, while the valence electrons relax, without spin, and the atoms and the other core electrons are held. That cost less the 1s level's depth is set against its mean over eight O, or two atoms of that metal, drawn at random from the perfect cell, and the difference is added to the initial-state shift. A defect's cell is aligned with the perfect one on the levels of the half of the atoms that lie furthest from the defect. The atoms described are any hydroxyl's O, the nearest metal to any H on metal and, where electrons are trapped, the nearby metal or pair of metals whose spheres gain most s electrons in r²SCAN. Beside an H, those must also match the metals that hold the electrons in our DFT code. If that leaves no O or no metal, the most changed one is added, which is that within 4 Å whose 1s level the defect moves most, up or down. In, Ga and Zn count as bonded to O within 2.65, 2.35 and 2.5 Å, and to H within 2.45, 2.2 and 2.25, and H to O within 1.3.", "film's_making": "The film is modelled by 8 cubic, periodic and stoichiometric cells of 180 atoms, with no surface and no hydrogen of their own. A learned potential cooled each from a melt, at 10 K/ps from 1,900 to 700 K, at no pressure. r²SCAN relaxed the cells to zero pressure, though a cube keeps a shear stress of about 1 GPa, and aged them: it put a vacancy (neutral, and +2) or a proton at each O, or a hydride beside each metal atom, relaxed, undid that and relaxed again, and kept any form that was over 0.04 eV lower with no O–O or metal–metal bond. A wider search can still find lower ones. A sputtered or ALD film isn't made so, and its structure may differ.", "known_errors": "An initial-state shift can have the wrong sign beside a defect: in our first 450 or so defects, r²SCAN's hole added 0.4 to 1.0 eV at a hydroxyl, and took 0.3 to 1.0 eV from a metal with trapped electrons, 0.2 ± 0.1 from a hydride's metal and 0.1 ± 0.2 from an O beside a vacancy. Beside a charged defect that was alone, with no free carriers, the shifts would be roughly 0.2 eV higher for each positive charge and lower for each negative one, which can be 100% of them, and that isn't added. The few drawn atoms leave the zero of the shifts with a hole unsure by about 0.04 eV, or 8% of a shift of 0.5 eV. In five defects' cells, a cutoff of 600 eV or four k-points moved r²SCAN's shifts by at most 0.01 eV, or 2% of their mean size. Between gases, such shifts were within about 5% of those of PySCF with all electrons, though each metal had only two or three gases. No larger cell was tried, and no second code has repeated a film.", "lab_check": "Against hydroxyls' measured O 1s shifts in eight crystalline hydroxides and oxyhydroxides, r²SCAN's were 14% (0.16 eV) off on average, mostly too small, which passes our bar of 25%. LAK's and HSE06's were 12% off. In amorphous InGaZnO₄, ZnGa₂O₄ and ZnAl₂O₄, seven separations of O 1s from a metal's line, less the same in that metal's own oxide, were 92% (0.23 eV) off in r²SCAN, which misses that bar, though the sources themselves scatter by 0.1 to 0.3 eV. The shifts of metal–metal bonds in GaSe and InSe had the right sign and were 33% too small, but are too few for a test. No shift at a vacancy or a hydride was checked.", "series": "XPS shifts: oxygen vacancies in amorphous Ga₂O₃", "cell": {"name": "cell 4, site 168", "atoms_with_no_defect": "Ga72 O108", "side_Å": 12.82, "film's_density_g/cm³": 5.26}, "charge": "0", "metals_about_the_vacant_site_in_the_perfect_film": "Ga3", "atoms_within_4_Å_of_the_defect_or_described_below,_by_their_numbers_in_this_cell,_xyz_in_Å": "the vacant site: 0.00 0.00 0.00; Ga 33: -1.45 -0.21 0.41; Ga 37: 0.47 -0.78 -1.30; O 101: 1.81 1.65 0.03; Ga 68: 1.80 0.66 1.58; O 162: 1.57 -1.19 1.77; O 115: 0.98 0.75 -2.35; O 175: 2.51 -0.80 -1.08; O 86: 0.72 -2.69 -0.79; O 90: -2.01 0.93 1.93; O 172: -2.91 0.29 -0.92; O 97: -2.54 -1.71 0.64; O 146: -0.59 -1.25 -2.90; Ga 35: 1.21 -2.89 1.02; Ga 11: 2.83 1.00 -1.43; O 103: 0.76 0.98 3.10; O 169: -1.11 -1.35 2.86; O 113: 0.11 3.27 1.32; Ga 42: -1.68 2.71 1.68; Ga 5: 0.66 -1.14 3.44; Ga 27: -2.36 -0.51 -2.81; O 73: -2.47 2.90 -0.01; O 168: -1.74 1.21 -3.21; Ga 36: 1.55 3.52 0.20", "atoms": [{"line": "O 1s of atom 162", "is": "the most changed O within 4 Å", "neighbours_(and_how_many_O_each_metal_has)": "Ga at 1.87 Å (4 O), Ga at 1.89 Å (4 O), Ga at 1.90 Å (5 O)", "from_the_defect_Å": 2.65, "in_the_perfect_film": "Ga at 1.86 Å (4 O), Ga at 1.87 Å (5 O), Ga at 1.93 Å (5 O)", "moved_from_there_Å": 0.1, "initial-state_shift_in_r²SCAN_eV": 0.59, "of_which_the_change_from_the_perfect_film_eV": 0.49, "shift_with_the_hole_eV": {"r²SCAN": 0.54, "LAK": 0.55, "HSE06": 0.55}}, {"line": "Ga 2p of atom 33", "is": "a metal with a share of the trapped electrons", "neighbours": "O at 1.88, 1.98 and 2.04 Å; nearest metal Ga at 2.63 Å", "from_the_defect_Å": 1.52, "in_the_perfect_film": "O at 1.82, 1.83, 1.88 and 2.00 Å; nearest metal Ga at 2.93 Å", "moved_from_there_Å": 0.35, "s_electrons_gained_in_r²SCAN": 0.13, "initial-state_shift_in_r²SCAN_eV": 0.01, "of_which_the_change_from_the_perfect_film_eV": -0.02, "shift_with_the_hole_eV": {"r²SCAN": -0.41, "LAK": -0.43, "HSE06": -0.44}}, {"line": "Ga 2p of atom 37", "is": "a metal with a share of the trapped electrons", "neighbours": "O at 1.92, 1.98, 2.00 and 2.05 Å; nearest metal Ga at 2.63 Å", "from_the_defect_Å": 1.58, "in_the_perfect_film": "O at 1.92, 1.92, 1.92, 1.93 and 1.97 Å; nearest metal Ga at 3.14 Å", "moved_from_there_Å": 0.39, "s_electrons_gained_in_r²SCAN": 0.07, "initial-state_shift_in_r²SCAN_eV": -0.01, "of_which_the_change_from_the_perfect_film_eV": 0.21, "shift_with_the_hole_eV": {"r²SCAN": -0.42, "LAK": -0.45, "HSE06": -0.46}}], "other_atoms_within_4_Å": {"columns": "the atom (and its neighbours), its distance from the defect in Å, its initial-state shift in r²SCAN, and the change in that from the perfect film, in eV", "rows": ["O 101 (Ga3) 2.45 0.34 0.36", "Ga 68 (4 O, was 5 O) 2.48 0.51 0.20", "O 115 (Ga3) 2.65 -0.76 -0.16", "O 175 (Ga3) 2.85 -0.30 -0.28", "O 86 (Ga3) 2.89 0.07 0.06", "O 90 (Ga3) 2.94 0.18 -0.20", "O 172 (Ga4) 3.06 0.20 -0.21", "O 97 (Ga3) 3.13 -0.57 -0.22", "O 146 (Ga3) 3.21 0.14 0.43", "Ga 35 (4 O) 3.30 0.13 0.17", "Ga 11 (5 O, was 4 O) 3.32 -0.09 -0.04", "O 103 (Ga3) 3.34 0.17 0.16", "O 169 (Ga3) 3.35 -0.26 -0.23", "O 113 (Ga3) 3.53 -0.33 -0.01", "Ga 42 (4 O) 3.60 0.10 -0.11", "Ga 5 (5 O) 3.68 0.21 0.07", "Ga 27 (5 O) 3.71 0.18 0.09", "O 73 (Ga3) 3.81 0.34 -0.08", "O 168 (Ga3) 3.84 -0.10 -0.13", "Ga 36 (4 O, was 5 O) 3.85 0.29 0.17"]}, "initial-state_shifts_in_r²SCAN_of_the_cell's_107_O": {"mean_change_from_the_perfect_film_of_the_14_within_4_Å_eV": 0.0, "greatest_eV": {"here": 0.92, "at_the_same_sites_in_the_perfect_film": 0.87}, "number_over_+0.8_eV": {"here": 1, "at_the_same_sites_in_the_perfect_film": 2}}, "mean_seconds_for_one_hole_on_16_vCPUs,_with_the_last_two_starting_from_r²SCAN's_orbitals": {"the start in PBEsol": 339, "r²SCAN": 426, "LAK": 426, "HSE06": 3051}, "run_times": ["r²SCAN ground state, with core levels and field gradients, in VASP, 2 runs (179 to 180 atoms): 483 to 779 s each on 16 vCPUs (Intel Xeon).", "single points with a core hole in r²SCAN, then LAK, then HSE06, in VASP, 3 runs (179 atoms): 3,826 to 4,868 s each on 16 vCPUs (AMD EPYC).", "LAK ground state, with core levels and field gradients, in VASP (179 atoms): 620 s on 16 vCPUs (AMD EPYC).", "HSE06 ground state, with core levels and field gradients, in VASP (179 atoms): 2,453 s on 16 vCPUs (Intel Xeon)."]}